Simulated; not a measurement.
{"formula": "C14H18Cl2N2S2", "space_group": "P2_1/c", "property": "Bader charges", "method": {"name": "r²SCAN+rVV10, with Bader's analysis of the density", "program": "our DFT code", "known_error": "In our tests on over 100 crystals, our DFT code's and VASP's mean charges of an element differed by 0.01 e in the median, and by about 0.3 e at most, in perchlorates, where our DFT code's match a calculation with all the electrons."}, "notes": ["Sites are numbered by element in the order of the structure's list, and are given only where an element's atoms differ by 0.05 e or more.", "A Bader charge is not an oxidation state: in a salt it's usually smaller, and in an alloy it also counts how the atoms share the space.", "Our own script averages the atoms' charges, and gives any maximum of the density on a bond between two like atoms of a non-metal or metalloid to those atoms.", "The remaining notes are on the crystal's structure and ground state.", "In a crystal of molecules, the gap in r²SCAN+rVV10 was typically 35 to 45% narrower than by G₀W₀ in our tests."], "structure": {"cell": {"a": 7.814, "b": 7.653, "c": 14.711, "beta": 109.57}, "sites": [["C", "4e", 0.0563, 0.054, 0.0428], ["C", "4e", 0.1305, 0.7171, 0.6781], ["C", "4e", 0.2962, 0.1481, 0.7144], ["C", "4e", 0.3311, 0.6961, 0.7113], ["C", "4e", 0.3784, 0.1936, 0.811], ["C", "4e", 0.4039, 0.1289, 0.6575], ["C", "4e", 0.4347, 0.7168, 0.6516], ["H", "4e", 0.0191, 0.1921, 0.0336], ["H", "4e", 0.0837, 0.6992, 0.1145], ["H", "4e", 0.0865, 0.7247, 0.2343], ["H", "4e", 0.1507, 0.1278, 0.6829], ["H", "4e", 0.2011, 0.0428, 0.053], ["H", "4e", 0.2963, 0.2131, 0.8567], ["H", "4e", 0.336, 0.6301, 0.8489], ["H", "4e", 0.3517, 0.0924, 0.5817], ["H", "4e", 0.3677, 0.7564, 0.5772], ["N", "4e", 0.416, 0.6532, 0.8044], ["S", "4e", 0.0164, 0.5057, 0.6529], ["Cl", "4e", 0.1888, 0.5642, 0.9276]], "relaxed_in": "r²SCAN+rVV10", "starting_structure": "a measured one from the Crystallography Open Database"}, "values": {"mean_charges_e": {"C": 0.1, "H": 0.16, "N": -1.37, "S": 0.01, "Cl": -0.77}, "charges_of_unlike_sites_e": {"C1": -0.1, "C2": -0.09, "C3": 0.0, "C4": 0.49, "C5": -0.02, "C6": 0.45, "C7": -0.02, "H1": 0.09, "H2": 0.1, "H3": 0.1, "H4": 0.13, "H5": 0.04, "H6": 0.12, "H7": 0.52, "H8": 0.17, "H9": 0.14}, "mean_basin_volumes_Å3": {"C": 10.0, "H": 5.4, "N": 14.0, "S": 25.5, "Cl": 36.7}}, "ground_state": {"method": "r²SCAN+rVV10", "program": "our DFT code", "energy_above_hull_meV_per_atom": 168, "magnetic_order": "none"}, "notes_on_the_results": {"notes": ["The basins leave out 6% of the cell, where the density is under 0.001 electrons per bohr³."]}, "run_times": {"this_property": ["Our DFT code, r²SCAN+rVV10 single point with Bader charges (76 atoms, 48 k-points): 26 s on 16 vCPUs (AMD EPYC)."]}}